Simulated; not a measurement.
{"formula": "MgPt3(SO4)6", "space_group": "R3", "property": "electronic permittivity and Born charges", "method": {"name": "HSE06 perturbation theory, with the ions held, on the structure from r²SCAN, in its magnetic order", "program": "dft", "known_error": "In our tests of HSE06 on 15 magnetic insulators, beside four in which it gave no value or didn't finish, the electronic permittivity was typically 6% from the measured one, and no crystal's mean error was much over 10%, except in two compounds of Eu, whose values were 20 and 51% too high, but no tested crystal had a moment on a 4d or 5d metal."}, "notes": ["The indices and the reflectance, at normal incidence, hold well below the gap and above the vibrations, and the polarisability is by Clausius and Mossotti's relation. A single permittivity is a mean over directions, and the single index and the reflectance follow from the mean electronic permittivity. The principal indices are listed lowest first, and the birefringence is their spread.", "Tensors have x along a and y in the plane of a and b, and a Born tensor is that of the atom at its site's listed position, with a row for each direction of the field. An element's sites are numbered in the structure's order.", "The structure's stability wasn't tested in HSE06.", "The values leave out spin–orbit coupling.", "The remaining notes are on the crystal's structure and ground state.", "With spin–orbit coupling a gap in r²SCAN is usually too narrow, so it needn't be nearer the real one than the gap without.", "The magnetic orders were compared without spin–orbit coupling, which is strong on Pt, and can change which is lowest.", "r²SCAN can choose the wrong magnetic order, or give one to a crystal that really has none."], "caution": "Some of these results are doubtful; see the notes after them.", "structure": {"cell": {"a": 8.155, "c": 22.857}, "sites": [["Mg", "3a", 0, 0, 0.0006], ["Pt", "3a", 0, 0, 0.2002], ["Pt", "3a", 0, 0, 0.5154], ["Pt", "3a", 0, 0, 0.7141], ["S", "9b", 0.0312, 0.3636, 0.2716], ["S", "9b", 0.0318, 0.653, 0.7766], ["O", "9b", 0.0285, 0.8113, 0.056], ["O", "9b", 0.059, 0.2196, 0.9413], ["O", "9b", 0.1006, 0.2416, 0.5611], ["O", "9b", 0.1013, 0.5342, 0.9184], ["O", "9b", 0.1204, 0.433, 0.328], ["O", "9b", 0.1596, 0.7335, 0.4396], ["O", "9b", 0.1837, 0.7585, 0.8229], ["O", "9b", 0.2143, 0.7799, 0.1296]], "relaxed_in": "r²SCAN", "starting_structure": "a guess, made by putting other elements into another crystal's structure, and relaxing or resizing it with learned potentials"}, "values": {"electronic_permittivity": 3.44, "refractive_index": 1.85, "principal_refractive_indices": [1.84, 1.86, 1.86], "birefringence": 0.02, "reflectance_below_the_gap": 0.089, "electronic_polarisability_Å3_per_formula_unit": 46.9, "electronic_permittivity_tensor": [[3.46, 0, 0], [0, 3.46, 0], [0, 0, 3.39]], "born_charges_e": [{"site": "Mg", "mean": 2.79, "tensor": [[2.6, -0.39, 0], [0.39, 2.6, 0], [0, 0, 3.17]]}, {"site": "Pt1", "mean": 3.52, "tensor": [[3.89, -0.07, 0], [0.07, 3.89, 0], [0, 0, 2.77]]}, {"site": "Pt2", "mean": 3.4, "tensor": [[3.63, -0.26, 0], [0.26, 3.63, 0], [0, 0, 2.94]]}, {"site": "Pt3", "mean": 2.79, "tensor": [[2.55, -0.24, 0], [0.24, 2.55, 0], [0, 0, 3.28]]}, {"site": "S1", "mean": 4.25, "tensor": [[3.19, 0.6, -0.48], [-1.94, 5.11, -0.12], [-0.67, -0.14, 4.46]]}, {"site": "S2", "mean": 4.2, "tensor": [[4.24, 2.42, 0.89], [-0.71, 4.38, -0.31], [1.02, -0.73, 3.98]]}, {"site": "O1", "mean": -1.55, "tensor": [[-1.31, 0.13, -0.41], [0.38, -1.25, 0.4], [-0.45, 0.45, -2.1]]}, {"site": "O2", "mean": -1.55, "tensor": [[-1.83, 0.39, -0.31], [0.63, -1.54, 0.37], [-0.38, 0.38, -1.27]]}, {"site": "O3", "mean": -1.52, "tensor": [[-1.57, 0.48, 0.82], [1.1, -1.32, -1.25], [0.86, -0.7, -1.69]]}, {"site": "O4", "mean": -1.66, "tensor": [[-1.37, -1.89, 0.61], [-0.74, -2.51, 0.77], [0.5, 1.24, -1.09]]}, {"site": "O5", "mean": -1.56, "tensor": [[-0.88, -0.24, -0.25], [-0.03, -1.46, -0.9], [-0.28, -0.69, -2.35]]}, {"site": "O6", "mean": -1.58, "tensor": [[-2.37, -0.75, 0.71], [-0.02, -1.15, 0.14], [1.18, 0.41, -1.22]]}, {"site": "O7", "mean": -1.55, "tensor": [[-2.06, -0.87, -1.7], [-0.02, -0.85, -0.02], [-1.09, -0.35, -1.73]]}, {"site": "O8", "mean": -1.65, "tensor": [[-3.22, -0.49, -0.94], [0.5, -0.67, 0.04], [-1.28, -0.36, -1.06]]}]}, "ground_state": {"method": "r²SCAN", "program": "dft", "energy_above_hull_meV_per_atom": 16, "magnetic_order": "ferromagnetic", "kind_of_order_is_decided_in_this_method": false}, "notes_on_the_results": {"notes": ["Where the gap without exact exchange is narrow or closed, as it is here, HSE06's electronic permittivity can be far off.", "The remaining notes are on the crystal's structure and ground state.", "The magnetic order is undecided, since the lowest states are too close to rank with confidence. The spins lie 8.2 Å or more apart and hardly couple, so they would be paramagnetic at all but the lowest temperatures.", "Without a U, the gap in r²SCAN of a compound with moments on an open d shell can be several times too narrow."]}, "run_times": {"this_property": ["HSE06 single point (34 atoms, 25 k-points, spin-polarised): 1.9 min on 16 vCPUs (Intel Xeon).", "HSE06 DFPT permittivity and Born charges with their ground state (34 atoms, 25 k-points, further k-points of its own for the field's response, spin-polarised): 12 min on 32 vCPUs (Intel Xeon).", "Together these used 6.7 vCPU-hours."]}}